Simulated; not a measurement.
{"formula": "Rb2CaYbSb2", "space_group": "P-4m2", "property": "orbital make-up of the electronic states", "method": {"name": "r²SCAN+rVV10, with Löwdin's projections of the states", "program": "our DFT code", "known_error": "In our tests on 61 crystals, our DFT code and VASP agreed within 0.05 eV on a centre and 1 point on a share nine times in ten, but another choice of orbitals often changes a share by 10 to 60% of itself, and typically moves a centre by 0.1 eV, or by 0.3 for an early metal's d and 0.7 for a metal's p."}, "notes": ["Our DFT code projects the states on free atoms' orbitals, made orthogonal by Löwdin's method, and our own script averages over energy, so counts and shares are approximate.", "A shell's centre is the mean energy of the middle 80% of its filled states, over all its element's atoms, and its marks are the means around their 10% and 90% points. Its count includes its share of the bonds, so a formally empty shell has one too.", "Energies are from the valence-band top, and states are counted down to −12 eV, or −17 for Rb 4p, Yb 5d, Sb 5s and Sb 5p. A shell may have gaps between its marks, so its centre is a mean and needn't be a level. Weight in a distant band can pull a mark far out, and the centre too.", "The shares of the highest filled and the lowest empty state are means over any states that are degenerate with them. Those within 0.3 eV can differ, since a flatter band nearby can outweigh that state.", "The rest of the states lies in shells that aren't named, such as most elements' outer s, or in no orbital, as between the atoms. At the lowest empty state it is so large that the named shells are a poor description. Most metals' empty p shells aren't projected on, so their neighbours' counts and shares take in part of that weight.", "The empty d shell of Ca is projected on for the shares, and not for the counts.", "The d shells of Ca and Yb are wide enough to take in part of the neighbours' states, so their weight in the filled states can be too high.", "These states are calculated without spin–orbit coupling, which would split Rb 4p, Sb 5p and Yb 4f, and could mix or swap the make-up of the band edges.", "The remaining notes are on the crystal's structure and ground state.", "r²SCAN binds trivalent Yb too weakly, by about 0.6 eV for each Yb atom beyond its usual error, and divalent YbCl₂ by 0.4, in our tests against measurement.", "r²SCAN puts ytterbium's filled 4f states too high, so the real gap may be much wider than r²SCAN's.", "With spin–orbit coupling a gap in r²SCAN+rVV10 is usually too narrow, so it needn't be nearer the real one than the gap without."], "structure": {"cell": {"a": 5.315, "c": 8.468}, "sites": [["Rb", "2g", 0, 0.5, 0.3651], ["Ca", "1a", 0, 0, 0], ["Yb", "1b", 0.5, 0.5, 0], ["Sb", "2g", 0, 0.5, 0.803]], "relaxed_in": "r²SCAN+rVV10", "starting_structure": "a calculated one from the Open Quantum Materials Database"}, "values": {"filled_shells": {"Rb 4p": {"electrons_per_atom": 6.0, "centre_eV": -13.22, "lower_mark_eV": -13.3, "upper_mark_eV": -13.1}, "Yb 5d": {"electrons_per_atom": 1.6, "centre_eV": null, "lower_mark_eV": null, "upper_mark_eV": -1.9}, "Yb 4f": {"electrons_per_atom": 13.9, "centre_eV": -0.03, "lower_mark_eV": -0.1, "upper_mark_eV": 0.0}, "Sb 5s": {"electrons_per_atom": 1.6, "centre_eV": -9.2, "lower_mark_eV": -9.5, "upper_mark_eV": -8.8}, "Sb 5p": {"electrons_per_atom": 4.5, "centre_eV": -2.28, "lower_mark_eV": -3.3, "upper_mark_eV": -1.9}}, "shares_within_0.3_eV_of_the_valence_band_top_percent": {"Yb 4f": 99}, "shares_within_0.3_eV_of_the_conduction_band_bottom_percent": {"Yb 5d": 32, "Ca 3d": 25, "Sb 5p": 2, "Yb 4f": 2, "Sb 5s": 2, "the rest": 37}, "shares_of_the_highest_filled_state_percent": {"Yb 4f": 98, "Sb 5p": 1}, "shares_of_the_lowest_empty_state_percent": {"Yb 5d": 33, "Ca 3d": 24, "Sb 5s": 1, "the rest": 42}}, "ground_state": {"method": "r²SCAN+rVV10", "program": "our DFT code", "energy_above_hull_meV_per_atom": 2, "magnetic_order": "none"}, "notes_on_the_results": {"notes": ["Part of Yb 5d lies far down, among the s bands, which pull its lower mark down to −9.3 eV, and can pull its centre too, which comes out at −3.66 eV, so neither is given as a value.", "The highest energy at which Rb 4p holds most of the states is −13.11 eV, and the next band begins 3.40 eV above that.", "The remaining notes are on the crystal's structure and ground state.", "Spin–orbit coupling takes the ground state's density of states at the Fermi level from 0.00 to 2.51 per eV per atom."]}, "run_times": {"this_property": ["Our DFT code, r²SCAN+rVV10 single point with density of states, 2 runs (6 atoms, 144 k-points, 847-point k-mesh for the density of states): 22 to 37 s each on 16 vCPUs (Intel Xeon).", "Of these, the runs added for the analysis of the shells (methods run: r²SCAN+rVV10) used 5.9 vCPU-minutes.", "Of these, the runs added for the analysis of the band edges (methods run: r²SCAN+rVV10) used 9.9 vCPU-minutes.", "A calculation may also rest on runs that weren't added for it."]}}